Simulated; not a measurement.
{"formula": "Li2U4W4O25", "space_group": "C2/c", "property": "electric field gradients and quadrupole couplings", "method": {"name": "r²SCAN", "program": "dft", "known_error": "In our tests on 74 crystals, 83 quadrupole couplings of various elements lay typically 10% from the measured ones, and within 25% four times in five, though small ones can be far off."}, "notes": ["The gradients are for atoms at rest. Vzz is the tensor's principal value of largest size. A coupling is the size of eQVzz/h, for the isotope's tabulated quadrupole moment Q (Stone, IAEA, INDC(NDS)-0833, 2021). A site's number counts its element's sites in the structure's order. The gradients are calculated with harder PAW data than usual, which can change the gradients at elements other than U by about a tenth.", "Spin–orbit coupling is left out, which can move the gradients at and beside U and W. In our tests it moved some heavy elements' by next to nothing, and Bi's in Bi₂Se₃ by over half.", "The remaining notes are on the crystal's structure and ground state.", "Where empty 5f levels set the gap, that in r²SCAN can be far narrower than a hybrid functional's, and we haven't tested it against measurement.", "With spin–orbit coupling a gap in r²SCAN is usually too narrow, so it needn't be nearer the real one than the gap without."], "caution": "Some of these results are doubtful; see the notes after them.", "values": {"sites": {"Li": {"Vzz_1e21_V_per_m2": -0.132, "asymmetry": 0.95, "isotope": "7Li", "quadrupole_coupling_size_MHz": 0.127, "highest_NQR_line_MHz": 0.073}, "U1": {"Vzz_1e21_V_per_m2": 92.2, "asymmetry": 0.39, "Vzz_axis": "towards a neighbouring O"}, "U2": {"Vzz_1e21_V_per_m2": 79.5, "asymmetry": 0.29, "Vzz_axis": "towards a neighbouring O"}, "U3": {"Vzz_1e21_V_per_m2": 60.2, "asymmetry": 0.17, "Vzz_axis": "towards a neighbouring O"}, "W1": {"Vzz_1e21_V_per_m2": 28.4, "asymmetry": 0.76}, "W2": {"Vzz_1e21_V_per_m2": -34.9, "asymmetry": 0.94}, "O1": {"Vzz_1e21_V_per_m2": -5.17, "asymmetry": 0.82, "isotope": "17O", "quadrupole_coupling_size_MHz": 3.2, "highest_NQR_line_MHz": 0.872}, "O2": {"Vzz_1e21_V_per_m2": 1.5, "asymmetry": 0.38, "isotope": "17O", "quadrupole_coupling_size_MHz": 0.926, "highest_NQR_line_MHz": 0.27}, "O3": {"Vzz_1e21_V_per_m2": 1.01, "asymmetry": 0.18, "isotope": "17O", "quadrupole_coupling_size_MHz": 0.624, "highest_NQR_line_MHz": 0.186}, "O4": {"Vzz_1e21_V_per_m2": -4.88, "asymmetry": 0.3, "isotope": "17O", "quadrupole_coupling_size_MHz": 3.02, "highest_NQR_line_MHz": 0.891}, "O5": {"Vzz_1e21_V_per_m2": 2.42, "asymmetry": 0.07, "isotope": "17O", "quadrupole_coupling_size_MHz": 1.5, "highest_NQR_line_MHz": 0.449}, "O6": {"Vzz_1e21_V_per_m2": -5.2, "asymmetry": 0.2, "isotope": "17O", "quadrupole_coupling_size_MHz": 3.22, "highest_NQR_line_MHz": 0.957}, "O7": {"Vzz_1e21_V_per_m2": 3.42, "asymmetry": 0.31, "isotope": "17O", "quadrupole_coupling_size_MHz": 2.12, "highest_NQR_line_MHz": 0.624}, "O8": {"Vzz_1e21_V_per_m2": 2.33, "asymmetry": 0.39, "isotope": "17O", "quadrupole_coupling_size_MHz": 1.44, "highest_NQR_line_MHz": 0.42}, "O9": {"Vzz_1e21_V_per_m2": -4.25, "asymmetry": 0.86, "isotope": "17O", "quadrupole_coupling_size_MHz": 2.63, "highest_NQR_line_MHz": 0.712}, "O10": {"Vzz_1e21_V_per_m2": 1.13, "asymmetry": 0.93, "isotope": "17O", "quadrupole_coupling_size_MHz": 0.697, "highest_NQR_line_MHz": 0.187}, "O11": {"Vzz_1e21_V_per_m2": -3.66, "asymmetry": 0.46, "isotope": "17O", "quadrupole_coupling_size_MHz": 2.26, "highest_NQR_line_MHz": 0.654}, "O12": {"Vzz_1e21_V_per_m2": 3.48, "asymmetry": 0.1, "isotope": "17O", "quadrupole_coupling_size_MHz": 2.16, "highest_NQR_line_MHz": 0.646}, "O13": {"Vzz_1e21_V_per_m2": 3.98, "asymmetry": 0.68, "isotope": "17O", "quadrupole_coupling_size_MHz": 2.46, "highest_NQR_line_MHz": 0.687}}}, "structure": {"cell": {"a": 14.016, "b": 6.353, "c": 22.274, "beta": 98.95}, "sites": [["Li", "8f", 0.108, 0.461, 0.446], ["U", "4a", 0, 0, 0], ["U", "4e", 0, 0.0458, 0.25], ["U", "8f", 0.2072, 0.0458, 0.6556], ["W", "8f", 0.0807, 0.5033, 0.1873], ["W", "8f", 0.2203, 0.0063, 0.9125], ["O", "4e", 0, 0.4379, 0.25], ["O", "8f", 0.0095, 0.4824, 0.8739], ["O", "8f", 0.0151, 0.2724, 0.4822], ["O", "8f", 0.0875, 0.2103, 0.7124], ["O", "8f", 0.0912, 0.0407, 0.3168], ["O", "8f", 0.1074, 0.2105, 0.1906], ["O", "8f", 0.1128, 0.0461, 0.5867], ["O", "8f", 0.1131, 0.0747, 0.9443], ["O", "8f", 0.189, 0.4282, 0.6509], ["O", "8f", 0.1924, 0.4814, 0.0241], ["O", "8f", 0.1985, 0.2834, 0.4024], ["O", "8f", 0.2042, 0.4608, 0.275], ["O", "8f", 0.23, 0.2679, 0.8752]], "relaxed_in": "r²SCAN", "starting_structure": "a measured one from the Crystallography Open Database"}, "ground_state": {"method": "r²SCAN", "program": "dft", "energy_above_hull_meV_per_atom": 0, "magnetic_order": "none"}, "notes_on_the_results": {"notes": ["Where the asymmetry is near 1, Vzz's sign and axis say little.", "The remaining notes are on the crystal's structure and ground state.", "The ground state's band edges weren't searched for again with spin–orbit coupling, so its gap with that may be too wide."]}, "run_times": {"this_property": ["r²SCAN single point with electric field gradients (70 atoms, 48 k-points, 800 eV cutoff): 4.8 min on 16 vCPUs (AMD EPYC)."]}}